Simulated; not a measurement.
{"formula": "C12H16CaK2N12O16", "space_group": "C2/m", "property": "Bader charges", "method": {"name": "r²SCAN+rVV10, with Bader's analysis of the density", "program": "our DFT code", "known_error": "In our tests on over 100 crystals, our DFT code's and VASP's mean charges of an element differed by 0.01 e in the median, and by about 0.3 e at most, in perchlorates, where our DFT code's match a calculation with all the electrons."}, "notes": ["Sites are numbered by element in the order of the structure's list, and are given only where an element's atoms differ by 0.05 e or more.", "A Bader charge is not an oxidation state: in a salt it's usually smaller, and in an alloy it also counts how the atoms share the space.", "Our own script averages the atoms' charges, and gives any maximum of the density on a bond between two like atoms of a non-metal or metalloid to those atoms.", "The remaining notes are on the crystal's structure and ground state.", "The gap in r²SCAN+rVV10 is typically 20 to 30% too narrow, by our tests."], "values": {"mean_charges_e": {"K": 0.91, "Ca": 1.65, "C": 1.97, "O": -1.27, "N": -1.35, "H": 0.58}, "charges_of_unlike_sites_e": {"C1": 2.02, "C2": 2.02, "C3": 1.94, "C4": 1.95, "H1": 0.62, "H2": 0.54, "H3": 0.54, "H4": 0.64}, "mean_basin_volumes_Å3": {"K": 20.4, "Ca": 12.0, "C": 3.9, "O": 17.5, "N": 12.9, "H": 1.9}}, "structure": {"cell": {"a": 10.487, "b": 16.267, "c": 6.841, "beta": 97.97}, "sites": [["K", "4i", 0.3602, 0, 0.2213], ["Ca", "2a", 0, 0, 0], ["C", "4g", 0, 0.3208, 0], ["C", "4h", 0, 0.3141, 0.5], ["C", "8j", 0.1024, 0.1832, 0.5909], ["C", "8j", 0.1032, 0.1901, 0.0906], ["O", "4g", 0, 0.3962, 0], ["O", "4h", 0, 0.3894, 0.5], ["O", "4i", 0.1058, 0, 0.3318], ["O", "4i", 0.1923, 0, 0.8579], ["O", "8j", 0.1997, 0.1476, 0.676], ["O", "8j", 0.1999, 0.1538, 0.1748], ["N", "4g", 0, 0.1489, 0], ["N", "4h", 0, 0.1414, 0.5], ["N", "8j", 0.1009, 0.2681, 0.59], ["N", "8j", 0.1005, 0.2751, 0.0911], ["H", "8j", 0.0753, 0.0482, 0.398], ["H", "8j", 0.1787, 0.2986, 0.6681], ["H", "8j", 0.1776, 0.306, 0.1687], ["H", "8j", 0.2018, 0.0487, 0.7766]], "relaxed_in": "r²SCAN+rVV10", "starting_structure": "a measured one from the Crystallography Open Database"}, "ground_state": {"method": "r²SCAN+rVV10", "program": "our DFT code", "energy_above_hull_meV_per_atom": 6, "magnetic_order": "none"}, "notes_on_the_results": {"notes": ["The basins leave out 2% of the cell, where the density is under 0.001 electrons per bohr³."]}, "run_times": {"this_property": ["Our DFT code, r²SCAN+rVV10 single point with Bader charges (59 atoms, 80 k-points): 33 s on 16 vCPUs (AMD EPYC)."]}}